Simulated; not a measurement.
{"formula": "ScAsO4", "space_group": "I4_1/amd", "property": "point defect", "of": {"defect": "Mn on Sc's site"}, "method": {"name": "HSE06 supercell at one k-point, with the atoms held where r²SCAN left them after a search in PBEsol, and corrected for its size", "program": "VASP 6.6.1, with our DFT code for the band gap and the permittivities, and pydefect 0.10.1 for the correction", "known_error": "Twelve levels of V to Ni in five semiconductors, none an oxide or halide, lay 0.2 eV too near the valence band on average and up to 0.75."}, "notes": ["Charges from +4 to −4 were calculated, in a supercell of 72 atoms whose images lie 9.5 Å apart. There, at one mean-value k-point, away from Γ, VASP relaxed 58 defect structures with PBEsol, and then, with r²SCAN, the best at each charge that the defect held. A relaxation stops, often at its first step in the second functional, once it is predicted to gain under 4 meV more in the first or 8 meV in the second, and that gain is counted. One that runs out of steps may have up to 50 meV left. The size correction (after Kumagai and Oba) uses a static permittivity of 11.9 to 14.4 by axis.", "Only the nearest neighbours are listed, so longer bonds may be left out.", "The remaining notes are on the crystal's structure and ground state.", "The gap in r²SCAN is typically 20 to 30% too narrow, by our tests."], "caution": "Some of these results are doubtful; see the notes after them.", "values": {"host_band_gap_eV": 6.0, "stable_charges": null, "transition_levels": [{"charges": "+2/+1", "above_valence_band_eV": null, "below_conduction_band_eV": null}, {"charges": "+1/0", "above_valence_band_eV": 0.8, "below_conduction_band_eV": 5.2}, {"charges": "0/-1", "above_valence_band_eV": 2.18, "below_conduction_band_eV": 3.82}, {"charges": "-1/-4", "above_valence_band_eV": 5.83, "below_conduction_band_eV": 0.17}]}, "structure": {"origin_choice": 2, "cell": {"a": 6.725, "c": 6.119}, "sites": [["Sc", "4a", 0, 0.75, 0.125], ["As", "4b", 0, 0.25, 0.375], ["O", "16h", 0, 0.0631, 0.1918]], "relaxed_in": "r²SCAN", "starting_structure": "a calculated one from the Materials Project"}, "ground_state": {"method": "r²SCAN", "program": "our DFT code", "energy_above_hull_meV_per_atom": 0, "magnetic_order": "none"}, "notes_on_the_results": {"notes": ["VASP then ran HSE06 on eight of the defect's structures and on the perfect cell, with the atoms held. Those are the states that were stable in r²SCAN or might become so, with any other spin that lay lowest in PBEsol but that neither of the two could hold, and the hybrid hasn't tested any other charge. The valence-band top is the perfect cell's highest level, moved by r²SCAN's step from its k-point to the true top, and the gap of 6.0 eV is HSE06's by our DFT code.", "A carrier is widely spread in the hybrid. In so small a cell its exchange with itself and the size correction then make its level too deep, so that isn't settled.", "As the Fermi level rises through the gap, the defect's charge seems to go from +2 to +1, then 0, then −1, then −4. (+2/+1) isn't settled, and came out 0.15 eV above the valence-band top and 5.85 eV below the conduction-band bottom. (+1/0) lies 0.80 eV above the valence-band top and 5.20 eV below the conduction-band bottom. (0/−1) lies 2.18 eV above the valence-band top and 3.82 eV below the conduction-band bottom. (−1/−4) lies 5.83 eV above the valence-band top and 0.17 eV below the conduction-band bottom. It takes more than one electron at once (negative U), and there the charge −2 lies 0.12 eV higher and −3 lies 0.24 eV higher.", "Counting from the valence-band top, the study from r²SCAN's energies, in the same gap, has (+1/0) at 1.43 eV; (0/−1) at 2.56 eV; (−1/−4) at 5.50 eV.", "At a charge of +2, with four unpaired electrons and 72% of the atoms' spin on one Mn, it has 6 O at 1.92 to 2.07 Å, where Sc had 8 O at 2.15 to 2.31 Å (of which 2 O are now 2.86 Å away), and lies 0.4 Å off the site. At a charge of +1, with three unpaired electrons and 89% of the atoms' spin on one Mn, it has 6 O at 1.93 to 2.08 Å, where Sc had 8 O at 2.15 to 2.31 Å (of which 2 O are now 2.72 to 2.88 Å away), and lies 0.4 Å off the site. At a charge of 0, with four unpaired electrons and 95% of the atoms' spin on one Mn, it has 6 O at 1.96 to 2.23 Å, where Sc had 8 O at 2.15 to 2.31 Å (of which 2 O are now 2.55 to 2.63 Å away). At a charge of −1, with five unpaired electrons and 96% of the atoms' spin on one Mn, it has 8 O at 2.14 to 2.42 Å, where Sc had 8 O at 2.15 to 2.31 Å. At a charge of −4, with four unpaired electrons and 95% of the atoms' spin on one Mn, it has 6 O at 1.78 to 2.29 Å, where Sc had 8 O at 2.15 to 2.31 Å (of which 2 O are now 2.56 to 3.28 Å away), and lies 0.3 Å off the site, and 3 O atoms have moved 0.8 to 1.0 Å off their sites.", "In HSE06 some of the charge is in a band at a charge of +4, so that state is left out.", "At a charge of +2, HSE06 leaves a force of 1.3 eV/Å, net of any in the perfect cell, on an atom, so that state might gain up to some tenths of an eV by relaxing. At a charge of +2 a carrier has a wide orbital, which in so small a cell gains up to 0.16 eV too much by exchange with itself, so it may be bound that much less.", "At a charge of +2 at least one starting structure didn't settle, or rearranged the whole cell, and is left out. Where Mn has a partly filled d or f shell, its levels are less sure, since its structures and spins come from semilocal functionals, and a hybrid too can misplace such a shell. That near the valence-band top, and at so high a charge, (+2/+1) may not lie in the gap at all, given the error of the correction for the cell's size. That near the conduction-band bottom, and at so high a charge, (−1/−4) may not lie in the gap at all, given the error of the correction for the cell's size.", "In the study in r²SCAN, the last electron at a charge of −4 is bound hardly more deeply, if at all, than one that traps itself in the perfect crystal, which gains 0.73 eV with its self-interaction avoided. So it may belong or pass to the host, and that charge may not be stable. HSE06 often makes so wide a gap too narrow, by a few tenths of an eV or, in the widest, by over 2 eV, so levels may lie further from one edge or both than is given, and one just inside the true gap may be missed."]}, "run_times": {"this_property": ["Our DFT code, r²SCAN single point (12 atoms, 4×4×4 k-mesh): 9 s on 4 vCPUs (Intel Xeon Platinum 8488C).", "Our DFT code, HSE06 single point with band energies (12 atoms, 32 k-points, bands at 1 k-point): 15 s on 16 vCPUs (AMD EPYC).", "Our DFT code, r²SCAN single point with band energies (12 atoms, 5×5×5 k-mesh, bands at 4 k-points): 7 s on 4 vCPUs (AMD EPYC).", "Our DFT code, r²SCAN DFPT Γ-point phonons, permittivity and Born charges with their ground state (12 atoms, 4×4×4 k-mesh, further k-points of its own for the field's response): 42 s on 4 vCPUs (Intel Xeon 6975P-C).", "pydefect, finite-size charge corrections, 69 runs: 2 to 4 s each on 4 vCPUs, summing to 3.0 min.", "Its runs, timed or not, include those on the perfect crystal, and the semilocal search for the defect's structures."]}}